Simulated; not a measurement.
{"formula": "Na2Mg(H2P2O7)2·4H2O", "space_group": "P2_1/m", "property": "effective masses", "method": {"name": "r²SCAN+rVV10 without spin–orbit coupling or phonons, as the bare bands' conductivity masses, averaged over each edge's carriers at 300 K", "program": "The DFT code and BoltzTraP2 26.3.1", "known_error": "We have no test on bands as narrow as its holes', whose masses depend strongly on the functional, and whose real carriers often hop as small polarons, while in our tests the electrons' masses of 12 semiconductors were 8% off HSE06's."}, "notes": ["A carrier's mass is the harmonic mean over directions.", "The distance to the next band is the least at one k-point, among the states within 0.1 eV of the edge.", "A density-of-states mass gives the effective density of states at 300 K, and can lie under the conductivity mass where a band isn't parabolic.", "Values are capped at 50 mₑ. A heavier mass is only rough, and the interpolation's noise can make it far too light.", "The remaining notes are on the crystal's structure and ground state.", "The gap in r²SCAN+rVV10 is typically 20 to 30% too narrow, by our tests."], "structure": {"cell": {"a": 7.871, "b": 11.446, "c": 8.982, "beta": 113.98}, "sites": [["Na", "2e", 0.0174, 0.25, 0.0547], ["Na", "2e", 0.7692, 0.25, 0.5905], ["Mg", "2e", 0.4802, 0.25, 0.2387], ["H", "4f", 0.0622, 0.1832, 0.3776], ["H", "4f", 0.1227, 0.1817, 0.798], ["H", "4f", 0.1637, 0.5179, 0.8317], ["H", "4f", 0.2461, 0.505, 0.3686], ["H", "4f", 0.3821, 0.1822, 0.4825], ["H", "4f", 0.3727, 0.6836, 0.9656], ["P", "4f", 0.2997, 0.5117, 0.1459], ["P", "4f", 0.2985, 0.4993, 0.6614], ["O", "2e", 0.0527, 0.25, 0.8042], ["O", "2e", 0.4447, 0.25, 0.4601], ["O", "2e", 0.5543, 0.25, 0.0428], ["O", "2e", 1.009, 0.25, 0.3078], ["O", "4f", 0.1494, 0.0283, 0.7301], ["O", "4f", 0.1962, 0.5803, 0.9921], ["O", "4f", 0.2475, 0.5632, 0.2834], ["O", "4f", 0.2536, 0.0734, 0.5101], ["O", "4f", 0.2859, 0.119, 0.139], ["O", "4f", 0.3224, 0.6268, 0.6409], ["O", "4f", 0.4861, 0.0495, 0.8038]], "relaxed_in": "r²SCAN+rVV10", "starting_structure": "a measured one from the Crystallography Open Database"}, "values": {"electron_mass_mₑ": 0.53, "electron_masses_by_direction_mₑ": {"at 10° from c": 0.52, "at 10° from the normal to the bc plane": 0.53, "along b": 0.55}, "electron_mass_within_layers_mₑ": 0.54, "electron_density_of_states_mass_mₑ": 0.53, "effective_density_of_conduction_states_at_300_K_per_cm3": 9.7e+18, "conduction_bottom_at": "Γ", "distance_to_the_next_conduction_band_eV": 1.01, "hole_mass_mₑ": "over 50", "hole_masses_by_direction_mₑ": {"along b": 28, "at 5° from a": "over 50", "at 5° from the normal to the ab plane": "over 50"}, "hole_mass_within_layers_mₑ": 47, "hole_density_of_states_mass_mₑ": 16, "effective_density_of_valence_states_at_300_K_per_cm3": 1.6e+21, "valence_top_at": "Γ", "distance_to_the_next_valence_band_eV": 0.0}, "ground_state": {"method": "r²SCAN+rVV10", "program": "dft", "energy_above_hull_meV_per_atom": 13, "magnetic_order": "none"}, "notes_on_the_results": {"notes": ["Holes, whose edge lies at Γ: 27.9 mₑ along b, 77 at 5° from a and 240 at 5° from the normal to the ab plane, with a harmonic mean of 57. Within the layers the mass runs from 27.9 mₑ along b to 150 along [101], with a harmonic mean of 47.0, or 35.8 with the heavier counted as 50. Their density-of-states mass, with all bands and valleys, is 16.2 mₑ. At the edge's own wavevector, the next band lies 0.05 eV lower. Among the states within 0.1 eV of the edge, that vertical distance falls to zero."]}, "run_times": {"this_property": ["r²SCAN+rVV10 single point with band energies, 6 runs (74 atoms, 20 k-points): from 13 s (bands at 12 k-points) to 2.6 min (bands at 320 k-points) on 16 vCPUs (AMD EPYC), summing to 7.3 min.", "BoltzTraP2, band interpolation and Boltzmann transport (74 atoms, 11 bands, 314 irreducible k-points): 8 s on 4 vCPUs (AMD EPYC).", "Together these used 2.0 vCPU-hours."]}}